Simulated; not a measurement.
{"material": "amorphous Ga₀.₆Y₀.₄O₁.₅ on SiGe", "family": "amorphous insulators on silicon, germanium and other cubic channels", "design": {"channel": "SiGe", "host": "Ga", "guest": "Y", "share": 0.4, "nitrogen": 0}, "what": "band alignment of amorphous Ga₀.₆Y₀.₄O₁.₅ and SiGe(001), as the mean of 10 stacks", "method": "A stack is periodic, with two abrupt interfaces on SiGe(001), and has no native oxide, interlayer, hydrogen or fixed charge. The insulator has just enough extra anions to take the electrons of the faces' cut bonds. The channel is an unstrained, ordered cell of eight atoms, and not a random alloy. The insulator was melted and quenched between the faces by the learned potential PET-MAD, with every mass set to 25 u, under restraints that keep the channel whole, its back bonds free of anions, the anions apart and the film unpolarised. Then r²SCAN relaxed it for up to about eight steps at one k-point, with the channel's inner planes held, and lined up the two sides by the potentials at their atoms. The insulator's edges are medians over 6 cells of the glass alone, which PET-MAD quenched and r²SCAN relaxed. They are from PBE0 with 1/ε∞ of exact exchange, in one snapshot of PET-MAD's zero-point and 300 K vibrations. The channel's edges are HSE06's at r²SCAN's lattice, with the valence edge raised as spin–orbit coupling raises r²SCAN's. The code is our DFT code, but for the channel's lattice and spin–orbit shift and the glass's ε∞, which are VASP's. The optical permittivity is from r²SCAN in VASP.", "check_against_measurements": {"summary": "This method failed its check, against internal photoemission from one group on 12 channels and photoemission from seven groups on silicon. Between channels, a change in the insulator's conduction edge over the channel's valence edge was 0.68 eV off (root mean square), where 0.5 was allowed and predicting no change gives 0.70. A change of insulator was 0.69 eV off for electrons, against 0.64, and 0.87 for holes, against 0.92. Without silica, both were about twice as far off as predicting no change. Against internal photoemission, the conduction edges of insulators other than silica lay 0.5 eV too low on silicon, on average, and 0.5 eV too high on germanium. Barriers for holes were 0.7 eV too high on average, and Al₂O₃'s and HfO₂'s on silicon 0.9 to 2.3 eV too high. Nine of the alloy channels weren't compared, SiGe among them. The channel's gap, which the barrier for electrons subtracts, is unchecked, as are the density, the permittivity and the bonds.", "properties": {}}, "caveats": ["The potential feels no long-range field, and it sets where the ions near the interface end up, and so the interface's dipole. Melting eight pairs again in r²SCAN moved their mean barriers by up to 0.7 eV, and the standard errors leave that out.", "A stack has a gap if r²SCAN gives it over 0.3 eV at its one k-point. The others are averaged in, and the mean is unsound if they are the majority.", "By our own rule, a cell is partly crystallised if its cations' strongest Bragg peak is over half a perfect crystal's. Glassy ones have 0.15 to 0.4 of it, and some lie between.", "The hybrid's gaps of these glasses can miss those of real films by about 2 eV either way. Silica's is 9.9 eV against a measured 8.9 (Afanas'ev and Stesmans, 2000)."], "percent_of_stacks_with_a_gap": 100.0, "channel_gap_ev": 0.881, "values": {"electron_barrier_ev": 0.778, "hole_barrier_ev": 3.65, "insulator_gap_ev": 5.309, "density_g_cm3": 4.951, "optical_permittivity": 3.507}, "standard_errors_of_sampling": {"electron_barrier_ev": 0.14, "hole_barrier_ev": 0.136, "insulator_gap_ev": 0.077, "density_g_cm3": 0.038, "optical_permittivity": 0.027}, "standard_deviation_between_stacks_ev": 0.413, "with_the_glass_edges_from": {"r2scan": {"electron_barrier_ev": 0.128, "hole_barrier_ev": 2.387}, "hse06": {"electron_barrier_ev": 0.458, "hole_barrier_ev": 3.159}, "dielectric_dependent_pbe0_at_rest": {"electron_barrier_ev": 0.921, "hole_barrier_ev": 3.783}}, "partly_crystallised_but_counted_with_the_rest": {"stacks": "0 of 10", "cells_of_the_glass": "0 of 6"}, "definitions": "The barrier for holes is the channel's valence edge less the insulator's, and that for electrons is the insulator's conduction edge less the channel's. By our own rule, the glass's valence edge passes over one filled level for every 20 anions, which in oxides usually puts it 0.2 to 0.7 eV under the highest, and with nitrogen can put it further. Its conduction edge passes over up to as many empty levels that are spread over fewer than ten atoms.", "run_times": ["r²SCAN and HSE06 on the channel's crystal in our DFT code (8 atoms): 40 s on 16 vCPUs (AMD EPYC).", "melt, quench and vibrations of the glass with PET-MAD, 6 runs (110 atoms): 1,584 to 2,793 s each on 4 vCPUs (AMD EPYC).", "r²SCAN relaxation of the glass in our DFT code, 6 runs (110 atoms): 148 to 642 s each on 16 vCPUs (AMD EPYC).", "levels of the glass in our DFT code, once with HSE06 and twice with dielectric-dependent PBE0, 6 runs (110 atoms): 291 to 576 s each on 16 vCPUs (AMD EPYC).", "melt and quench of the insulator on the channel with PET-MAD, 10 runs (234 atoms): 599 to 1,434 s each on 16 vCPUs (AMD EPYC, Intel Xeon).", "r²SCAN relaxation of the stack in our DFT code, 10 runs (234 atoms): 164 to 559 s each on 16 vCPUs (AMD EPYC, Intel Xeon)."]}